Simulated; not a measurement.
{"formula": "TiSnO3", "space_group": "P2_1/m", "property": "point defect", "of": {"defect": "interstitial H"}, "method": {"name": "HSE06 supercell at one k-point, with the atoms held where r²SCAN+rVV10 left them after a search in PBEsol, and corrected for its size", "program": "VASP 6.6.1, with our DFT code for the band gap and the permittivities, and pydefect 0.10.1 for the correction"}, "notes": ["Charges from +1 to −3 were calculated, in a supercell of 60 atoms whose images lie 9.6 Å apart. There, at one mean-value k-point, away from Γ, VASP relaxed 18 defect structures with PBEsol, and then, with r²SCAN+rVV10, the best at each charge that the defect held. A relaxation stops, often at its first step in the second functional, once it is predicted to gain under 4 meV more in the first or 8 meV in the second, and that gain is counted. One that runs out of steps may have up to 50 meV left. The size correction (after Kumagai and Oba) uses a static permittivity of 11 to 38 by axis.", "Only its likeliest places were calculated, so a lower one may have been missed. Only the nearest neighbours are listed, so longer bonds may be left out.", "In such a compound of Ti, HSE06's gap may be too wide as well as too narrow, and the levels' depths err with it.", "The remaining notes are on the crystal's structure and ground state.", "The gap in r²SCAN+rVV10 is typically 20 to 30% too narrow, by our tests."], "caution": "Some of these results are doubtful; see the notes after them.", "structure": {"cell": {"a": 6.151, "b": 3.658, "c": 6.702, "beta": 111.4}, "sites": [["Ti", "2e", 0.0178, 0.25, 0.1936], ["Sn", "2e", 0.4196, 0.25, 0.7225], ["O", "2e", 0.0532, 0.25, 0.902], ["O", "2e", 0.3091, 0.25, 0.3865], ["O", "2e", 0.8059, 0.25, 0.3269]], "relaxed_in": "r²SCAN+rVV10", "starting_structure": "a calculated one from the Alexandria database"}, "values": {"host_band_gap_eV": 3.09, "stable_charges": null, "transition_levels": [{"charges": "+1/0", "above_valence_band_eV": 2.09, "below_conduction_band_eV": 1.0}]}, "ground_state": {"method": "r²SCAN+rVV10", "program": "our DFT code", "energy_above_hull_meV_per_atom": 68, "magnetic_order": "none"}, "notes_on_the_results": {"notes": ["VASP then ran HSE06 on five of the defect's structures and on the perfect cell, with the atoms held. Those are the states that were stable in r²SCAN or might become so, and the hybrid hasn't tested any other charge. The valence-band top is the perfect cell's highest level, moved by r²SCAN's step from its k-point to the true top, and the gap of 3.1 eV is HSE06's by our DFT code. These values leave out spin–orbit coupling, which hardly changes the ground state's gap.", "The study in r²SCAN has these doubts. A charge more negative than −1 would be unusual for this defect, and isn't counted. Its last electrons may be trapped on the host's atoms beside it. By this method an electron also traps itself in the perfect crystal, by 0.47 eV, so no more than the rest of its depth binds it to the defect. Whether a charge more negative than −1 is stable isn't known, since that turns on an energy that this method can't give. The hybrid ran only on its structures, so a level beside a charge of −2 isn't settled here either.", "At a charge of −1 it was run only without spin, between two states that have spin. So a lower state there may have been missed, and the level that skips it isn't settled.", "As the Fermi level rises through the gap, the defect's charge seems to go from +1 to 0, then −2, then −3. (+1/0) lies 2.09 eV above the valence-band top and 1.00 eV below the conduction-band bottom. (0/−2) isn't settled, and came out 2.64 eV above the valence-band top and 0.45 eV below the conduction-band bottom. It takes more than one electron at once, but there the charge −1 lies 0.02 eV higher, so near that a negative U isn't shown. (−2/−3) isn't settled, and came out 2.80 eV above the valence-band top and 0.29 eV below the conduction-band bottom.", "Counting from the valence-band top, the study from r²SCAN+rVV10's energies, in the same gap, has (+1/0) at 2.16 eV; (0/−1) at 2.19 eV; (−1/−2) at 2.46 eV; (−2/−3) at 2.60 eV. That study's energy at a charge of 0 isn't plain r²SCAN's, whose self-interaction tends to spread a carrier. The trapped electron's energy is taken from its orbital, as calculated in the same structure without that carrier. Not all of that study's levels are settled.", "At a charge of +1, it has 1 O at 0.98 Å. At a charge of 0, with one unpaired electron and 90% of the atoms' spin on one Ti, it has 1 O at 0.97 Å. At a charge of −2, with one unpaired electron and 85% of the atoms' spin on three Ti, it has 2 Ti at 1.85 to 2.12 Å, 1 O at 2.15 Å and 1 Sn at 2.18 Å. At a charge of −3, it has 2 Ti at 1.77 Å, and one O atom has moved 0.8 Å away from it.", "At a charge of 0, HSE06 leaves a force of 0.8 eV/Å, net of any in the perfect cell, on an atom, so that state might gain up to some tenths of an eV by relaxing. With self-interaction taken out, the study in r²SCAN traps an electron 0.93 eV from the conduction-band bottom, at a charge of 0. Methods can differ by half an eV or more on such a carrier, even on one structure.", "That near the conduction-band bottom, and at so high a charge, (−2/−3) may not lie in the gap at all, given the error of the correction for the cell's size.", "The remaining notes are on the crystal's structure and ground state.", "Another structure of this formula, one from the Materials Project in space group R-3, lies 41 meV per atom below the crystal."], "on_the_method": {"known_error": "This sort of defect wasn't checked systematically, but donors' levels deeper than 0.1 eV were 0.3 eV from measured ones on average, and anion vacancies' 0.5 eV."}}, "run_times": {"this_property": ["Our DFT code, r²SCAN single point, 2 runs (10 atoms): 5 s (80 k-points) and 7 s (270 k-points) on 4 vCPUs (AMD EPYC).", "Our DFT code, r²SCAN single point with band energies, 2 runs (10 atoms, 80 k-points): 5 s (bands at 19 k-points) and 9 s (bands at 138 k-points) on 4 vCPUs (AMD EPYC).", "Our DFT code, HSE06 single point with band energies (10 atoms, 80 k-points, bands at 5 k-points): 61 s on 16 vCPUs (AMD EPYC).", "Our DFT code, r²SCAN single point with band energies (10 atoms, 128 k-points, bands at 4 k-points): 8 s on 4 vCPUs (AMD EPYC).", "Our DFT code, r²SCAN DFPT Γ-point phonons, permittivity and Born charges with their ground state (10 atoms, 96 k-points, further k-points of its own for the field's response): 33 s on 16 vCPUs (Intel Xeon).", "pydefect, finite-size charge corrections, 30 runs: 2 to 3 s each on 4 vCPUs, summing to 69 s.", "Its runs, timed or not, include those on the perfect crystal, and the semilocal search for the defect's structures."]}}